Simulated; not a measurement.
{"formula": "Sr2ZrO4", "space_group": "Pbam", "property": "point defect", "of": {"defect": "Li on Sr's site"}, "method": {"name": "r²SCAN supercell at one k-point, searched from several starting structures in PBEsol, corrected for its size, and set against HSE06's band edges", "program": "VASP 6.6.1, with our DFT code for the band edges and the permittivity, and pydefect 0.10.1 for the correction", "known_error": "Twenty-four acceptors' levels were 0.26 eV from measured ones on average, and mostly too deep, and localised holes were up to 0.8 eV too deep; formation energies were 0.5 eV off for Schottky and Frenkel pairs, nearly all in halides, and a like calculation of neutral oxygen vacancies was 0.8 eV off."}, "notes": ["Charges from +1 to −1 were calculated, in a supercell of 84 atoms whose images lie 11.8 Å apart. There, at one mean-value k-point, away from Γ, VASP relaxed nine defect structures with PBEsol, and then, with r²SCAN, the best at each charge that the defect held. A relaxation stops, often at its first step in the second functional, once it is predicted to gain under 4 meV more in the first or 8 meV in the second, and that gain is counted. One that runs out of steps may have up to 50 meV left. The size correction (after Kumagai and Oba) uses a static permittivity of 12 to 50 by axis.", "This Li has no valence electron left to give once the defect's charge is −1, so at +1 the further holes are on the host's atoms. Only the nearest neighbours are listed, so longer bonds may be left out. HSE06 often makes so wide a gap too narrow, by a few tenths of an eV or, in the widest, by over 2 eV, so levels may lie further from one edge or both than is given, and one just inside the true gap may be missed. The edges' error also passes into the formation energies of charged states, and of those with a shallow or localised carrier.", "The remaining notes are on the crystal's structure and ground state.", "The gap in r²SCAN is typically 20 to 30% too narrow, by our tests."], "caution": "Some of these results are doubtful; see the notes after them.", "structure": {"cell": {"a": 6.052, "b": 10.252, "c": 3.381}, "sites": [["Sr", "4g", 0.0669, 0.3204, 0], ["Zr", "2b", 0, 0, 0.5], ["O", "4g", 0.2146, 0.0458, 0], ["O", "4h", 0.1322, 0.8139, 0.5]], "relaxed_in": "r²SCAN", "starting_structure": "a calculated one from the Open Quantum Materials Database"}, "values": {"host_band_gap_eV": 5.11, "stable_charges": [1, 0, -1], "transition_levels": [{"charges": "+1/0", "above_valence_band_eV": null, "below_conduction_band_eV": null}, {"charges": "0/-1", "above_valence_band_eV": 1.04, "below_conduction_band_eV": 4.07, "kind": "hole localised at the defect"}], "formation_energy_with_fermi_level_at_valence_band_top_eV": {"+1": 1.67, "0": 1.84, "-1": 2.88}, "formation_energy_with_fermi_level_in_mid_gap_eV": 0.33, "growth_for_these_energies": {"favours_the_defect": "most", "chemical_potentials_from_elements_at_0_K_eV": {"Li": -2.42, "Sr": -4.85}, "in_equilibrium_with": ["the phases into which the crystal would decompose, in its place", "O₂ gas at 1000 K and 1 bar", "solid SrO from the Materials Project", "solid Li₂O from the Materials Project"]}, "unpaired_electrons": {"+1": 0, "0": 1, "-1": 0}, "capture_of_a_carrier": {"charge_before": 0, "captures": "electron", "zero_phonon_line_eV": 4.07, "relaxation_energy_eV": 1.32, "mean_phonon_energy_meV": 45, "huang_rhys_factor": 29.1, "classical_barrier_to_nonradiative_capture_eV": 1.42, "emission_peak_if_radiative_eV": 2.75, "emission_width_at_300_K_eV": 0.69}}, "ground_state": {"method": "r²SCAN", "program": "our DFT code", "energy_above_hull_meV_per_atom": 30, "magnetic_order": "none"}, "notes_on_the_results": {"notes": ["Aligned by the mean electrostatic potential, HSE06's valence-band top lies 0.75 eV below r²SCAN's, and its conduction-band bottom 0.30 eV above r²SCAN's, whose gap is 4.06 eV with the supercell's settings. Unless it is said below, a deep level stays put while those edges move, so its depth changes by that edge's shift.", "The level (+1/0) isn't settled, since if the localised hole comes out too deep, it comes out too near the valence band. The crossing (+1/−1) doesn't depend on that, and lies 0.61 eV above the valence-band top. At the level (0/−1) the hole is localised on a single O (one with 2 Sr and 2 Zr neighbours). Its energy is taken from the orbital that it empties, in the distorted cell with that orbital filled, since r²SCAN would spread it out, and moves with the valence-band top from r²SCAN to HSE06.", "At a charge of −1, it has 5 O at 2.08 to 2.58 Å, where Sr had 7 O at 2.49 to 2.95 Å (of which 2 O are now 3.27 to 3.65 Å away), and lies 0.9 Å off the site. At a charge of +1, it has 6 O at 2.00 to 2.97 Å, where Sr had 7 O at 2.49 to 2.95 Å (of which 1 O is now 2.93 Å away), and lies 0.4 Å off the site, and one O atom has moved 1.1 Å towards the defect's site, and two O have formed a bond of 1.54 Å. At a charge of 0 the defect has the localised hole. 77% of its orbital is on one O. The O's 2 bonds to Zr, of 2.12 Å, lengthen by 0.17 Å, and its 2 bonds to Sr, of 2.47 to 2.73 Å, lengthen by between 0.08 and 0.22 Å.", "These energies put the crystal 30 meV per atom above its competing phases of other formulas, which is within the functional's error, so it is taken as level with them, which narrows the chemical potentials' range or fixes them.", "At a charge of 0 the defect can capture an electron from the conduction-band bottom, which frees 4.07 eV. The atoms then move, by 3.1 amu^½ Å in mass-weighted distance, and give 1.32 eV to phonons, so the emission peaks at 2.75 eV. Of that relaxation, 0.39 eV is the correction for the cell's size, mostly for the ions' polarisation beyond it. The motion and its forces are only those within the cell. By the forces that set off that motion, the phonons' mean energy is 45 meV, and so the Huang–Rhys factor is 29. That makes the band 0.58 eV wide at half its height in the cold, and 0.69 eV at 300 K. The two states' parabolas cross 1.4 eV up, which is the classical barrier to capture without light. Any error in HSE06's gap passes into these energies. Stiff modes rule the phonons' mean energy, so the Huang–Rhys factor is a lower bound. The electron is taken from its band's edge, though by this method it first traps itself in this crystal, by 0.30 eV, which would lower the zero-phonon line by as much. In our tests in GaN, this method's emission peaks were 0.15 to 0.9 eV too low.", "By this method a hole also traps itself in the perfect crystal, by 0.61 eV, so no more than the rest of its depth binds it to the defect.", "These numbers aren't settled, and are only for information. Counted from the valence-band top, the runs put the level (+1/0) at 0.17 eV.", "O₂ is taken as no richer than at 1000 K and 1 bar, and all else is at 0 K. With the Fermi level less than 2.23 eV below the conduction-band bottom its energy is below zero, so it would form until it had pushed the Fermi level back.", "The remaining notes are on the crystal's structure and ground state.", "Another structure of this formula, one built by analogy in space group P4_2/ncm, lies 15 meV per atom below the crystal."]}, "run_times": {"this_property": ["Our DFT code, r²SCAN single point (14 atoms, 48 k-points): 11 s on 4 vCPUs (AMD EPYC).", "Our DFT code, HSE06 single point with band energies (14 atoms, 30 k-points, bands at 3 k-points): 43 s on 16 vCPUs (AMD EPYC).", "Our DFT code, r²SCAN single point with band energies (14 atoms, 135 k-points, bands at 4 k-points): 17 s on 4 vCPUs (AMD EPYC).", "Our DFT code, r²SCAN DFPT Γ-point phonons, permittivity and Born charges with their ground state (14 atoms, 48 k-points, further k-points of its own for the field's response): 21 s on 16 vCPUs (AMD EPYC).", "pydefect, finite-size charge corrections, 17 runs: 2 to 5 s each on 4 vCPUs (AMD EPYC), summing to 58 s.", "Its runs, timed or not, include those on the perfect crystal, and any on an element, but not those behind its hull of competing phases."]}}